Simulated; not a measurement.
{"formula": "LiPu4Tl5", "space_group": "P4/mmm", "property": "plasma frequency and Fermi velocity", "method": {"name": "r²SCAN", "program": "The DFT code and BoltzTraP2 26.3.1", "known_error": "In our tests on 28 metals, its plasma frequencies missed the measured ones by 13% in the median and were mostly too high, most of all in the magnets Fe and FeSn, at 1.7 and 2.6 times the measured."}, "notes": ["BoltzTraP2 interpolated the bands from 525 irreducible k-points. The sums over the Fermi surface are at 300 K, without spin–orbit coupling. The plasma frequency is Drude's, unscreened. All electrons are taken to have one mean free path λ, which isn't calculated. Correlations that make electrons heavier are left out.", "In reality an actinide's 5f bands are much changed by spin–orbit coupling and by correlation, which are left out, so these figures are only a rough guide wherever those bands reach the Fermi level.", "These are the figures of the magnetic order that is given, and can change much with that order.", "The remaining notes are on the crystal's structure and ground state.", "A partly filled 5f shell has several states in r²SCAN, and a calculation can end in one that is up to 0.1 eV per atom above the lowest, with another gap and another ranking of the magnetic orders. In our tests, r²SCAN's volumes for metals with moments on plutonium ran from 6% too small to 10% too large.", "The ground state's moments on plutonium are the spins alone, without the orbital moments that spin–orbit coupling brings. The real moments on plutonium, and their order, may be quite different, and in many such metals they vanish.", "DFT can miss strong correlation in the 5f bands of plutonium, so the real states at the Fermi level may be quite different.", "r²SCAN can give a metal moments that are too large, or that the real one lacks, and can choose the wrong order."], "structure": {"cell": {"a": 3.421, "c": 22.172}, "sites": [["Li", "1a", 0, 0, 0], ["Pu", "2g", 0, 0, 0.1805], ["Pu", "2g", 0, 0, 0.3934], ["Tl", "1d", 0.5, 0.5, 0.5], ["Tl", "2h", 0.5, 0.5, 0.0755], ["Tl", "2h", 0.5, 0.5, 0.286]], "relaxed_in": "r²SCAN", "starting_structure": "a calculated one from the Open Quantum Materials Database"}, "values": {"plasma_frequency_eV": 2.44, "rms_fermi_velocity_1e5_m_per_s": 2.54, "resistivity_times_mean_free_path_1e-16_ohm_m2": 26.3, "lowest_plasma_frequency_eV": 1.31, "highest_plasma_frequency_eV": 2.85, "resistivity_times_mean_free_path_along_best_axis_1e-16_ohm_m2": 20.0, "resistivity_times_mean_free_path_along_worst_axis_1e-16_ohm_m2": 69.1}, "ground_state": {"method": "r²SCAN", "program": "dft", "energy_above_hull_meV_per_atom": 1, "magnetic_order": "antiferromagnetic"}, "notes_on_the_results": {"notes": ["The plasma frequency is 2.85 eV in the ab plane and 1.31 along c, with a root mean square of 2.44. On their own k-mesh, these sums have 0.92 states per eV and atom at the Fermi level.", "The resistivity times λ is 20.0 × 10⁻¹⁶ Ω m² in the ab plane and 69.1 along c, with a harmonic mean of 26.3."]}, "run_times": {"this_property": ["r²SCAN single point with band energies, 7 runs (10 atoms, 484 k-points, spin-polarised): from 1.7 min (bands at 320 k-points) to 4.6 min (bands at 525 k-points) on 16 vCPUs, summing to 21 min.", "BoltzTraP2, band interpolation and Boltzmann transport, 4 runs (10 atoms, 28 bands): from 5 s (100 irreducible k-points) to 10 s (525 irreducible k-points) on 4 vCPUs (AMD EPYC), summing to 30 s.", "Together these used 5.7 vCPU-hours."]}}